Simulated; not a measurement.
{"case": "Sn in place of Ge or Si at the interface of Si₀.₅Ge₀.₅ on Si(001)", "method": "The results below are calculated by density functional theory, and not measured. Each follows the name of its functional. The learned potential PET-MAD relaxed 182 starting structures. From its lowest, r²SCAN in our DFT code (PAW, 500 eV, Gaussian smearing of 0.1 eV) relaxed 11 to 0.02 eV/Å on a shifted 3×3 k-mesh, and gave the listed sites' values on 6×6. The cell keeps the clean superlattice's size. HSE06, also in our DFT code, ran on the whole cell at r²SCAN's structures. Its value is its difference from r²SCAN on 3×3, added to r²SCAN's. Taking that on 2×2 instead moves the energies and shifts that are given by up to 0.01 eV. Band edges are the bulk crystal's in the same functional, placed in the cell by the potential at its atoms. For the lower density, only each region's lowest site, and any undistorted rival of a distorted one, were relaxed again by r²SCAN in a wider cell, with spin where they had it and values on 3×3. The meshes leave a change of under about 0.03 eV between the densities unresolved. A site has spin only where a moment is given. Nothing has spin–orbit coupling.", "check_against_measurements": "Eight partition energies, of B, P and As between Si or Ge and SiGe and of Be and Zn at junctions on GaAs and InP, were compared with values worked out from measured concentrations, after scaling to the measured alloy where that differed. r²SCAN had the preferred side right in all eight and missed them by 0.05 eV (root mean square), and HSE06 by 0.07 eV, against 0.12 eV for guessing no preference. Arsenic was tested only against Ge, and the values on Si are means over two ordered alloys, of which that with 25% Ge gave P no preference. No measurement tested the segregation energies to the interface itself, the shifts, the offsets, any interstitial, any other dopant or host, or any other sort of junction.", "numerical_checks": "In 13 cases at such junctions, r²SCAN single points in VASP came within 0.02 eV of our DFT code's for one segregation energy each and any shift, and a finer k-mesh moved those by up to 0.02 eV. A longer search found no lower site for that energy. In eight more, with Li, Na, Cu, Br, Tl, Pb, Sc and Cd, r²SCAN in VASP came within 0.03 eV.", "limits": "This is one ordered interface at 0 K, with one dopant atom in each cell. It has no steps, dislocations, vacancies, clusters or second phases, which can dominate a real sample, and nothing tests whether so much of the dopant would dissolve.", "interface": "Calculated figures here are r²SCAN's, unless another method is named. The cell is a coherent (001) superlattice of 27 Å of Si and 28 Å of Si₀.₅Ge₀.₅, in the diamond structure, at r²SCAN's lattice constant of Si (a = 5.444 Å). The Si₀.₅Ge₀.₅ is compressed by 1.9% in the plane. The Si₀.₅Ge₀.₅ is an ordered stand-in for the random alloy, in which every atom has two Ge and two Si neighbours. The atoms and the period were relaxed in r²SCAN from the ideal lattice's sites. No intermixed or stepped interface was tried, and there are no dislocations.", "definitions": "The segregation energy is that of the cell with Sn on the lowest site found at the interface, less that with it on the lowest found in one side's interior, both in place of Ge or Si. It is negative where the dopant prefers the interface, which reaches from about 3.6 Å under the boundary to 2.8 Å over it. The boundary is the height at which Si, below, meets Si₀.₅Ge₀.₅. The energies in sites count from that lowest site at the interface. Every cell is neutral and has one dopant, so in an interior too the dopants form a sheet. Its carriers can pass to the other side, 1 to 2 nm away, so that reference isn't a bulk crystal's at a set Fermi level. The shift is the rise that the dopant gives to the bands of Si₀.₅Ge₀.₅ against those of Si, from the electrostatic potential at each side's deep atoms, followed along its slope to the boundary. Only one of the cell's two interfaces is doped. An offset is the edge of Si₀.₅Ge₀.₅ less that of Si. Sn was also tried as an interstitial, with DFT only where the potential put that near the lowest. Sites that replace different atoms are compared at the chemical potentials that the crystals Si and SiGe set.", "warnings": ["The alloy is one ordered arrangement. In r²SCAN two such alloys on Si departed from a steady trend with Ge by about 0.1 eV in the conduction offset and 0.06 eV in donors' energies, so smaller values needn't have a random alloy's sign."], "dopant_density_in_1e14_per_cm2": 1.69, "segregation_energy_eV": {"from the interior of Si": {"r2SCAN": -0.04, "HSE06": -0.04}, "from the interior of Si₀.₅Ge₀.₅": {"r2SCAN": -0.01, "HSE06": -0.01}}, "band_offset_shift_eV": {"r2SCAN": 0.0, "HSE06": 0.0}, "lowest_site_at_the_interface": {"relaxed_in": "r2SCAN", "place": "the first atomic layer of Si", "sort": "in place of Si", "height_over_the_boundary_A": -0.7, "neighbours": "3 Si at 2.52 Å and 1 Ge at 2.55 Å", "replaces_atom": 77}, "partition_energy_eV": {"inside Si₀.₅Ge₀.₅ less inside Si": {"r2SCAN": -0.03, "HSE06": -0.03}}, "band_offsets_eV": {"r2SCAN": {"clean": {"valence": 0.33, "conduction": 0.1}, "doped": {"valence": 0.33, "conduction": 0.1}}, "HSE06": {"clean": {"valence": 0.38, "conduction": 0.08}, "doped": {"valence": 0.38, "conduction": 0.08}}}, "at_a_lower_density_in_r2SCAN": {"dopant_density_in_1e14_per_cm2": 0.84, "segregation_energy_eV": {"from the interior of Si": -0.04, "from the interior of Si₀.₅Ge₀.₅": -0.01}, "band_offset_shift_eV": 0.0, "neighbours_at_the_interface": "3 Si at 2.53 to 2.54 Å and 1 Ge at 2.56 Å"}, "sites": [{"relaxed_in": "r2SCAN", "place": "the interior of Si", "sort": "in place of Si", "height_over_the_boundary_A": -14.3, "neighbours": "4 Si at 2.52 Å", "replaces_atom": 37, "counts_as_the_interface": false, "energy_eV": {"r2SCAN": 0.04, "HSE06": 0.04}}, {"relaxed_in": "r2SCAN", "place": "the sixth atomic layer of Si", "sort": "in place of Si", "height_over_the_boundary_A": -7.5, "neighbours": "4 Si at 2.52 Å", "replaces_atom": 57, "counts_as_the_interface": false, "energy_eV": {"r2SCAN": 0.04}}, {"relaxed_in": "r2SCAN", "place": "the third atomic layer of Si", "sort": "in place of Si", "height_over_the_boundary_A": -3.4, "neighbours": "4 Si at 2.52 to 2.53 Å", "replaces_atom": 71, "counts_as_the_interface": true, "energy_eV": {"r2SCAN": 0.02}, "band_offset_shift_eV": {"r2SCAN": 0.0}}, {"relaxed_in": "r2SCAN", "place": "the first atomic layer of Si", "sort": "in place of Si", "height_over_the_boundary_A": -0.7, "neighbours": "3 Si at 2.52 Å and 1 Ge at 2.55 Å", "replaces_atom": 77, "counts_as_the_interface": true, "energy_eV": {"r2SCAN": 0.0, "HSE06": 0.0}, "band_offset_shift_eV": {"r2SCAN": 0.0, "HSE06": 0.0}}, {"relaxed_in": "r2SCAN", "place": "the second atomic layer of Si₀.₅Ge₀.₅", "sort": "in place of Ge", "height_over_the_boundary_A": 2.1, "neighbours": "2 Si at 2.51 to 2.52 Å and 2 Ge at 2.55 Å", "replaces_atom": 85, "counts_as_the_interface": true, "energy_eV": {"r2SCAN": 0.0, "HSE06": 0.01}, "band_offset_shift_eV": {"r2SCAN": -0.01, "HSE06": -0.01}}, {"relaxed_in": "r2SCAN", "place": "the second atomic layer of Si₀.₅Ge₀.₅", "sort": "in place of Si", "height_over_the_boundary_A": 2.1, "neighbours": "2 Si at 2.51 to 2.52 Å and 2 Ge at 2.55 Å", "replaces_atom": 87, "counts_as_the_interface": true, "energy_eV": {"r2SCAN": 0.02}, "band_offset_shift_eV": {"r2SCAN": 0.0}}, {"relaxed_in": "r2SCAN", "place": "the interior of Si₀.₅Ge₀.₅", "sort": "in place of Si", "height_over_the_boundary_A": 13.3, "neighbours": "2 Si at 2.52 Å and 2 Ge at 2.55 Å", "replaces_atom": 119, "counts_as_the_interface": false, "energy_eV": {"r2SCAN": 0.01, "HSE06": 0.01}}, {"relaxed_in": "r2SCAN", "place": "the interior of Si₀.₅Ge₀.₅", "sort": "in place of Ge", "height_over_the_boundary_A": 13.3, "neighbours": "2 Si at 2.52 Å and 2 Ge at 2.54 to 2.55 Å", "replaces_atom": 117, "counts_as_the_interface": false, "energy_eV": {"r2SCAN": 0.02}}], "change_in_an_electrons_potential_energy": {"about": "In r²SCAN, with the dopant on that lowest site: the median over the other atoms in slices of 4 Å, against the deep atoms of Si.", "height_over_the_boundary_A": [-26, -22, -18, -14, -10, -6, -2, 2, 6, 11, 14, 18, 22, 26], "eV": [0.0, 0.0, 0.0, 0.0, 0.0, -0.01, -0.02, -0.02, -0.01, -0.01, 0.0, 0.0, 0.0, 0.0]}, "structures": {"about": "Cartesian positions in Å, both relaxed in r²SCAN. The doped one has the lowest site at the interface, and began from PET-MAD's relaxed structure. Atoms count from 1.", "cell": [[7.6995, 0.0, 0.0], [0.0, 7.6995, 0.0], [0.0, 0.0, 55.3415]], "boundary_z": 27.25, "clean": ["Si 0.008 -0.029 0.707", "Si 3.858 3.821 0.707", "Si 3.843 0.025 0.694", "Si -0.007 3.874 0.694", "Si 1.928 0.006 2.065", "Si 5.778 3.856 2.066", "Si 5.772 -0.008 2.053", "Si 1.922 3.841 2.052", "Si 1.918 1.927 3.427", "Si 5.767 5.777 3.427", "Si 1.932 5.771 3.414", "Si 5.782 1.921 3.414", "Si 3.852 1.925 4.776", "Si 0.003 5.775 4.775", "Si 3.846 5.772 4.788", "Si -0.003 1.922 4.788", "Si 0.001 -0.004 6.144", "Si 3.850 3.846 6.144", "Si 3.849 0.001 6.142", "Si -0.001 3.851 6.142", "Si 1.925 0.000 7.505", "Si 5.775 3.850 7.505", "Si 5.774 -0.003 7.503", "Si 1.924 3.847 7.503", "Si 1.923 1.924 8.866", "Si 5.773 5.774 8.866", "Si 1.926 5.773 8.864", "Si 5.775 1.923 8.864", "Si 3.850 1.924 10.226", "Si 0.000 5.773 10.226", "Si 3.849 5.773 10.227", "Si -0.001 1.924 10.227", "Si -0.001 -0.002 11.588", "Si 3.850 3.848 11.588", "Si 3.849 -0.001 11.588", "Si 0.000 3.849 11.588", "Si 1.924 -0.001 12.949", "Si 5.774 3.849 12.949", "Si 5.774 -0.001 12.949", "Si 1.925 3.848 12.949", "Si 1.925 1.923 14.311", "Si 5.774 5.773 14.311", "Si 1.924 5.774 14.310", "Si 5.774 1.924 14.310", "Si 3.849 1.923 15.672", "Si 0.000 5.773 15.672", "Si 3.849 5.774 15.672", "Si 0.000 1.924 15.672", "Si -0.001 -0.001 17.032", "Si 3.849 3.849 17.032", "Si 3.850 -0.002 17.034", "Si 0.000 3.848 17.034", "Si 1.923 -0.001 18.394", "Si 5.773 3.849 18.393", "Si 5.775 0.000 18.395", "Si 1.925 3.849 18.395", "Si 1.925 1.923 19.755", "Si 5.775 5.773 19.755", "Si 1.924 5.775 19.757", "Si 5.774 1.925 19.757", "Si 3.849 1.922 21.118", "Si -0.001 5.772 21.118", "Si 3.851 5.778 21.116", "Si 0.001 1.928 21.116", "Si -0.003 0.002 22.472", "Si 3.847 3.852 22.472", "Si 3.852 -0.001 22.485", "Si 0.003 3.849 22.485", "Si 1.917 -0.001 23.833", "Si 5.768 3.848 23.833", "Si 5.782 0.004 23.846", "Si 1.932 3.854 23.846", "Si 1.929 1.919 25.195", "Si 5.779 5.769 25.195", "Si 1.922 5.784 25.208", "Si 5.772 1.934 25.208", "Si 3.844 1.901 26.567", "Si -0.007 5.751 26.567", "Si 3.858 5.804 26.553", "Si 0.008 1.955 26.553", "Ge -0.032 0.011 27.934", "Ge 3.818 3.860 27.934", "Si 3.875 -0.005 27.949", "Si 0.025 3.845 27.950", "Ge 1.940 -0.030 29.343", "Ge 5.789 3.819 29.343", "Si 5.756 0.026 29.358", "Si 1.906 3.877 29.358", "Ge 1.954 1.942 30.748", "Ge 5.804 5.792 30.748", "Si 1.897 5.758 30.763", "Si 5.746 1.907 30.763", "Si 3.866 1.905 32.169", "Si 0.016 5.754 32.169", "Ge 3.832 5.799 32.154", "Ge -0.018 1.949 32.154", "Ge -0.024 -0.017 33.567", "Ge 3.826 3.833 33.566", "Si 3.870 0.018 33.569", "Si 0.020 3.867 33.569", "Ge 1.945 -0.023 34.973", "Ge 5.794 3.827 34.972", "Si 5.754 0.022 34.976", "Si 1.905 3.871 34.975", "Ge 1.948 1.946 36.379", "Ge 5.797 5.796 36.379", "Si 1.903 5.756 36.381", "Si 5.753 1.907 36.381", "Si 3.869 1.906 37.788", "Si 0.018 5.756 37.787", "Ge 3.828 5.797 37.785", "Ge -0.021 1.948 37.785", "Ge -0.023 -0.020 39.192", "Ge 3.827 3.830 39.192", "Si 3.869 0.020 39.192", "Si 0.019 3.870 39.192", "Ge 1.945 -0.021 40.598", "Ge 5.796 3.829 40.598", "Si 5.754 0.021 40.598", "Si 1.904 3.871 40.598", "Ge 1.945 1.948 42.004", "Ge 5.796 5.797 42.004", "Si 1.904 5.756 42.004", "Si 5.754 1.906 42.004", "Si 3.869 1.907 43.410", "Si 0.019 5.756 43.410", "Ge 3.827 5.797 43.410", "Ge -0.023 1.947 43.411", "Ge -0.022 -0.021 44.818", "Ge 3.828 3.829 44.817", "Si 3.868 0.021 44.815", "Si 0.018 3.871 44.815", "Ge 1.948 -0.020 46.224", "Ge 5.796 3.830 46.224", "Si 5.752 0.021 46.221", "Si 1.903 3.870 46.221", "Ge 1.945 1.949 47.629", "Ge 5.793 5.799 47.630", "Si 1.904 5.755 47.627", "Si 5.754 1.905 47.627", "Si 3.870 1.909 49.033", "Si 0.019 5.759 49.032", "Ge 3.825 5.792 49.036", "Ge -0.024 1.943 49.036", "Ge -0.018 -0.023 50.448", "Ge 3.832 3.826 50.448", "Si 3.865 0.022 50.433", "Si 0.016 3.872 50.433", "Ge 1.954 -0.016 51.854", "Ge 5.804 3.833 51.854", "Si 5.746 0.018 51.839", "Si 1.897 3.869 51.839", "Ge 1.939 1.957 53.259", "Ge 5.790 5.806 53.259", "Si 1.906 5.749 53.245", "Si 5.756 1.899 53.244", "Si 3.875 1.930 54.652", "Si 0.025 5.780 54.653", "Ge 3.818 5.765 54.668", "Ge -0.032 1.915 54.668"], "doped": ["Si 0.007 -0.022 0.690", "Si 3.857 3.827 0.690", "Si 3.842 0.031 0.677", "Si -0.008 3.881 0.677", "Si 1.927 0.013 2.046", "Si 5.777 3.863 2.046", "Si 5.771 -0.002 2.032", "Si 1.921 3.848 2.032", "Si 1.916 1.933 3.404", "Si 5.766 5.783 3.404", "Si 1.931 5.777 3.391", "Si 5.781 1.927 3.391", "Si 3.852 1.932 4.749", "Si 0.002 5.782 4.750", "Si 3.845 5.779 4.762", "Si -0.004 1.930 4.762", "Si 0.000 0.003 6.115", "Si 3.850 3.852 6.115", "Si 3.847 0.009 6.113", "Si -0.002 3.859 6.113", "Si 1.924 0.008 7.473", "Si 5.773 3.857 7.473", "Si 5.773 0.005 7.471", "Si 1.923 3.855 7.471", "Si 1.923 1.932 8.832", "Si 5.772 5.781 8.830", "Si 1.925 5.781 8.828", "Si 5.774 1.931 8.830", "Si 3.849 1.932 10.189", "Si -0.001 5.782 10.185", "Si 3.848 5.781 10.189", "Si -0.002 1.932 10.189", "Si -0.001 0.005 11.545", "Si 3.848 3.857 11.548", "Si 3.848 0.007 11.548", "Si -0.002 3.858 11.545", "Si 1.922 0.006 12.904", "Si 5.774 3.859 12.904", "Si 5.775 0.006 12.904", "Si 1.922 3.859 12.904", "Si 1.920 1.932 14.260", "Si 5.774 5.782 14.265", "Si 1.922 5.782 14.265", "Si 5.776 1.933 14.260", "Si 3.848 1.933 15.610", "Si -0.002 5.783 15.626", "Si 3.848 5.783 15.622", "Si -0.001 1.934 15.623", "Si -0.002 0.010 16.983", "Si 3.848 3.852 16.972", "Si 3.849 0.015 16.974", "Si -0.001 3.856 16.985", "Si 1.928 0.015 18.336", "Si 5.766 3.853 18.336", "Si 5.768 0.015 18.337", "Si 1.930 3.854 18.338", "Si 1.926 1.933 19.706", "Si 5.759 5.783 19.682", "Si 1.938 5.785 19.684", "Si 5.771 1.935 19.708", "Si 3.847 1.932 21.074", "Si -0.003 5.782 21.006", "Si 3.850 5.788 21.066", "Si 0.000 1.937 21.065", "Si -0.005 -0.022 22.381", "Si 3.845 3.863 22.428", "Si 3.851 0.007 22.441", "Si 0.001 3.892 22.393", "Si 1.893 -0.017 23.763", "Si 5.789 3.884 23.762", "Si 5.803 -0.009 23.778", "Si 1.907 3.890 23.776", "Si 1.810 1.930 25.059", "Si 5.779 5.778 25.171", "Si 1.918 5.794 25.185", "Si 5.885 1.946 25.075", "Sn 3.839 1.906 26.552", "Si -0.008 5.759 26.547", "Si 3.857 5.813 26.543", "Si 0.007 1.965 26.525", "Ge -0.035 0.018 27.918", "Ge 3.812 3.985 28.032", "Si 3.875 -0.118 28.052", "Si 0.023 3.856 27.934", "Ge 1.908 -0.049 29.377", "Ge 5.812 3.846 29.373", "Si 5.783 0.007 29.393", "Si 1.876 3.906 29.391", "Ge 1.951 1.948 30.753", "Ge 5.840 5.794 30.805", "Si 1.859 5.762 30.819", "Si 5.747 1.913 30.770", "Si 3.864 1.911 32.176", "Si 0.015 5.760 32.249", "Ge 3.831 5.805 32.165", "Ge -0.019 1.957 32.168", "Ge -0.027 0.007 33.604", "Ge 3.823 3.838 33.578", "Si 3.868 0.024 33.581", "Si 0.019 3.857 33.610", "Ge 1.949 -0.011 34.994", "Ge 5.785 3.827 34.996", "Si 5.746 0.034 34.998", "Si 1.910 3.870 34.999", "Ge 1.954 1.951 36.405", "Ge 5.794 5.802 36.393", "Si 1.904 5.762 36.396", "Si 5.744 1.912 36.407", "Si 3.867 1.911 37.816", "Si 0.017 5.761 37.798", "Ge 3.827 5.804 37.800", "Ge -0.023 1.953 37.799", "Ge -0.024 -0.015 39.204", "Ge 3.826 3.839 39.210", "Si 3.868 0.023 39.211", "Si 0.018 3.876 39.204", "Ge 1.943 -0.017 40.610", "Ge 5.796 3.836 40.610", "Si 5.754 0.025 40.611", "Si 1.901 3.878 40.610", "Ge 1.944 1.953 42.012", "Ge 5.796 5.803 42.015", "Si 1.901 5.761 42.015", "Si 5.753 1.912 42.012", "Si 3.868 1.912 43.415", "Si 0.018 5.762 43.420", "Ge 3.826 5.802 43.417", "Ge -0.024 1.952 43.417", "Ge -0.023 -0.015 44.823", "Ge 3.827 3.834 44.821", "Si 3.867 0.027 44.819", "Si 0.017 3.876 44.820", "Ge 1.946 -0.014 46.225", "Ge 5.795 3.835 46.225", "Si 5.751 0.026 46.223", "Si 1.902 3.875 46.223", "Ge 1.944 1.955 47.629", "Ge 5.793 5.804 47.628", "Si 1.904 5.760 47.626", "Si 5.753 1.910 47.626", "Si 3.869 1.915 49.030", "Si 0.019 5.764 49.029", "Ge 3.824 5.798 49.032", "Ge -0.025 1.948 49.032", "Ge -0.019 -0.017 50.442", "Ge 3.830 3.833 50.442", "Si 3.864 0.027 50.427", "Si 0.015 3.877 50.427", "Ge 1.953 -0.010 51.845", "Ge 5.803 3.840 51.845", "Si 5.745 0.024 51.830", "Si 1.895 3.874 51.830", "Ge 1.939 1.962 53.248", "Ge 5.789 5.812 53.248", "Si 1.905 5.755 53.233", "Si 5.755 1.905 53.233", "Si 3.874 1.937 54.638", "Si 0.025 5.787 54.638", "Ge 3.817 5.771 54.654", "Ge -0.033 1.921 54.654"]}, "run_times": ["r²SCAN relaxation in our DFT code, 16 runs (160 to 320 atoms): 76 to 381 s each on 16 vCPUs (AMD EPYC).", "search of the dopant's sites with the learned potential PET-MAD (160 atoms): 297 s on 16 vCPUs (Intel Xeon).", "r²SCAN single point in our DFT code, 28 runs (2 to 160 atoms): 4 to 357 s each on 16 vCPUs (AMD EPYC).", "HSE06 single point in our DFT code, 5 runs (160 atoms): 132 to 202 s each on 32 vCPUs (AMD EPYC).", "HSE06 single point in our DFT code, 7 runs (2 to 160 atoms): 7 to 160 s each on 16 vCPUs (AMD EPYC).", "r²SCAN single point in our DFT code, 4 runs (320 atoms): 124 to 313 s each on 32 vCPUs (AMD EPYC).", "r²SCAN band edges of a bulk crystal in our DFT code, 4 runs (2 to 8 atoms): 4 to 14 s each on 16 vCPUs (AMD EPYC).", "HSE06 band edges of a bulk crystal in our DFT code, 2 runs (2 to 8 atoms): 6 to 22 s each on 16 vCPUs (AMD EPYC)."]}